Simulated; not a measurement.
{"formula": "Mg2In12Sn5", "space_group": "C2/m", "property": "electric field gradients and quadrupole couplings", "method": {"name": "r²SCAN", "program": "dft", "known_error": "In our tests on 74 crystals, 83 quadrupole couplings of various elements lay typically 10% from the measured ones, and within 25% four times in five, though small ones can be far off."}, "notes": ["The gradients are for atoms at rest. Vzz is the tensor's principal value of largest size. A coupling is the size of eQVzz/h, for the isotope's tabulated quadrupole moment Q (Stone, IAEA, INDC(NDS)-0833, 2021). A site's number counts its element's sites in the structure's order.", "Spin–orbit coupling is left out, which can move the gradients at and beside In and Sn. In our tests it moved some heavy elements' by next to nothing, and Bi's in Bi₂Se₃ by over half.", "The remaining notes are on the crystal's structure and ground state.", "r²SCAN puts grey tin, the reference for Sn, about 0.1 eV per atom too far below white tin, the metal (against the real difference in Mehl et al., arXiv:2010.07168). So a metal's formation energy can be about 0.1 eV too high for each Sn atom, as our fit to measured intermetallics also finds, with a wide scatter. That changes its energy above the hull only where elemental Sn is a competing phase."], "caution": "Some of these results are doubtful; see the notes after them.", "structure": {"cell": {"a": 18.589, "b": 9.091, "c": 6.077, "beta": 92.52}, "sites": [["Mg", "4g", 0, 0.1912, 0], ["In", "4i", 0.1293, 0, 0.1027], ["In", "4i", 0.489, 0, 0.7436], ["In", "8j", 0.1074, 0.2523, 0.6517], ["In", "8j", 0.153, 0.3207, 0.1888], ["Sn", "2c", 0, 0, 0.5], ["Sn", "4i", 0.2163, 0, 0.6616], ["Sn", "4i", 0.288, 0, 0.213]], "relaxed_in": "r²SCAN", "starting_structure": "a calculated one from the Alexandria database"}, "values": {"sites": {"Mg": {"Vzz_1e21_V_per_m2": 0.76, "asymmetry": 0.87, "isotope": "25Mg", "quadrupole_coupling_size_MHz": 3.68, "highest_NQR_line_MHz": 0.994}, "In1": {"Vzz_1e21_V_per_m2": 13.1, "asymmetry": 0.22, "Vzz_axis": "along c", "isotope": "115In", "quadrupole_coupling_size_MHz": 245, "highest_NQR_line_MHz": 40.6}, "In2": {"Vzz_1e21_V_per_m2": 6.77, "asymmetry": 0.58, "Vzz_axis": "at 62° to its shortest bond (to In)", "isotope": "115In", "quadrupole_coupling_size_MHz": 126, "highest_NQR_line_MHz": 20.5}, "In3": {"Vzz_1e21_V_per_m2": 6.8, "asymmetry": 0.65, "Vzz_axis": "at 74° to its shortest bond (to Mg)", "isotope": "115In", "quadrupole_coupling_size_MHz": 127, "highest_NQR_line_MHz": 20.4}, "In4": {"Vzz_1e21_V_per_m2": -6.21, "asymmetry": 0.7, "Vzz_axis": "at 45° to its shortest bond (to In)", "isotope": "115In", "quadrupole_coupling_size_MHz": 116, "highest_NQR_line_MHz": 18.5}, "Sn1": {"Vzz_1e21_V_per_m2": 5.91, "asymmetry": 0.55}, "Sn2": {"Vzz_1e21_V_per_m2": 12.7, "asymmetry": 0.1}, "Sn3": {"Vzz_1e21_V_per_m2": 3.5, "asymmetry": 0.42}}}, "ground_state": {"method": "r²SCAN", "program": "dft", "energy_above_hull_meV_per_atom": 79, "magnetic_order": "none"}, "notes_on_the_results": {"notes": ["At In2, a coarser mesh of k-points changes the gradient by 6%.", "At In4, a coarser mesh of k-points changes the gradient by 7%.", "By Löwdin's projections, In1's p orbital along the axis of Vzz holds 0.54 electrons, and the two across it 0.80 each on average; In2's p orbital along the axis of Vzz holds 0.58 electrons, and the two across it 0.72 each on average; In3's p orbital along the axis of Vzz holds 0.56 electrons, and the two across it 0.69 each on average. These counts move charge from anions to cations, so they compare only between sites with like neighbours, and to about 0.03 electron. In our tests such counts followed large changes of a gradient, but not always those of about 10%.", "At Mg, Sn1, Sn2 and Sn3, a coarser mesh of k-points may change the gradient by up to a quarter, or by 0.04 × 10²¹ V/m² where it is small.", "Where the asymmetry is near 1, Vzz's sign and axis say little.", "The remaining notes are on the crystal's structure and ground state.", "The crystal's relaxation moved far from the starting structure."]}, "run_times": {"this_property": ["r²SCAN single point with electric field gradients, 2 runs (19 atoms): 36 s (192 k-points) and 63 s (384 k-points) on 16 vCPUs (Intel Xeon).", "r²SCAN single point (19 atoms, 192 k-points): 62 s on 16 vCPUs (Intel Xeon).", "Together these used 43 vCPU-minutes."]}}